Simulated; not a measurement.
{"formula": "ZnGa3Al12", "space_group": "P4/mmm", "property": "optical response and colour of a metal", "method": {"name": "r²SCAN", "program": "dft", "known_error": "In our tests on 21 metals, its reflectance near 633 nm missed the measured one by 4 percentage points in the median, but by 19 to 28 in copper, TiN and AuAl₂, and in an earlier test by 38 in VN."}, "notes": ["The spectrum is that of independent particles, without local fields or spin–orbit coupling. The free electrons' damping isn't calculated, but taken as 0.1 eV. The transitions between bands are smeared by 0.1 eV, and their lifetimes, which would smooth peaks and dips, are left out.", "A reflectance is a flat surface's at normal incidence, and the colour is that of its mirror reflection in daylight. They and ε are means over polarisations. The film is free-standing and has that mean ε, and the sunlight is AM1.5G. The sphere is far smaller than the wavelength, and a value for a range is a mean over photon energy.", "The lowest plasmon is taken as the first energy at which ε₁ rises through zero with an ε₂ under 2, or under 5 if that zero is sharp. The strongest peak of energy loss can lie far higher. Over 8 eV ε₁ often grazes zero, so the plasmon can be many eV wide, and another zero could have counted. Its energy hasn't been tested against measurement."], "values": {"unscreened_plasma_energy_of_free_electrons_eV": 11.06, "least_unscreened_plasma_energy_over_polarisations_eV": 10.87, "polarisation_of_plasmon_and_onset": "none, as they are those of the mean ε", "lowest_plasmon_eV": 15.32, "interband_onset_eV": null, "reflectance_percent": {"450 nm": 91, "550 nm": 90, "633 nm": 89, "650 nm": 88}, "permittivity_at_633_nm": {"ε1": -61, "ε2": 33}, "interband_ε2": {"0.5 eV": 202, "0.75 eV": 84, "1 eV": 33, "1.25 eV": 18, "1.5 eV": 25, "2 eV": 29, "3 eV": 6.7, "5 eV": 1.3}, "plasmonic_quality_−ε1/ε2_at_633_nm": 1.8, "colour_CIELAB": {"L*": 96, "a*": 0, "b*": -1, "C*": 1}, "sunlight_absorbed_by_an_opaque_piece_percent": 9, "daylight_through_a_10_nm_film_percent": 7, "width_of_hyperbolic_range_eV": 0.0, "absorption_of_a_small_sphere_in_water_um2_per_um3": {"400 to 700 nm": 2.4, "700 to 1350 nm": 1.0}, "mean_interband_ε2_from_800_to_2500_nm": 56}, "structure": {"cell": {"a": 3.999, "c": 15.994}, "sites": [["Zn", "1a", 0, 0, 0], ["Ga", "1b", 0, 0, 0.5], ["Ga", "2g", 0, 0, 0.2495], ["Al", "1c", 0.5, 0.5, 0], ["Al", "1d", 0.5, 0.5, 0.5], ["Al", "2h", 0.5, 0.5, 0.2487], ["Al", "4i", 0, 0.5, 0.1226], ["Al", "4i", 0, 0.5, 0.3746]], "relaxed_in": "r²SCAN", "starting_structure": "a calculated one from the Alexandria database"}, "ground_state": {"method": "r²SCAN", "program": "dft", "energy_above_hull_meV_per_atom": 51, "magnetic_order": "none"}, "notes_on_the_results": {"notes": ["The free electrons' plasma energy is 11.06 eV (11.2 across c and 10.9 along c). With the transitions between bands, the lowest plasmon lies at 15.32 eV, where the mean ε₁ rises through zero and ε₂, with the free electrons' part, is 0.08.", "Up to 8 eV, the mean ε₂ of the transitions between bands has a local peak of 62 at 1.7 eV. It is already over 1 at 0.3 eV, the lowest energy that is looked at, so no onset is given. A clear window, in which it stays under 1 just above the plasmon, is looked for only where the plasmon lies under 5 eV.", "Between 0.5 and 5 eV, a small sphere of it in water absorbs with its most prominent peak at 1.60 eV, where its cross-section for each volume is 2.7 μm² per μm³ and ε is −32 + 45i for the polarisation that absorbs most. By 5 eV that cross-section has risen further, to 20. The sphere's plasmon needs ε₁ near −3.5 and a small ε₂."]}, "run_times": {"this_property": ["r²SCAN single point with independent-particle optics (16 atoms, 256 k-points, 128-point k-mesh for the optics, 125 bands, k·p interpolation between the k-points): 2.9 min on 4 vCPUs (AMD EPYC)."]}}